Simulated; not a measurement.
{"formula": "BaSrMnS3", "space_group": "Pnma", "property": "effective masses", "method": {"name": "r²SCAN+rVV10 without spin–orbit coupling or phonons, as the bare bands' conductivity masses, averaged over each edge's carriers at 300 K", "program": "The DFT code and BoltzTraP2 26.3.1", "known_error": "We have no test on magnets or on bands as narrow as its holes', whose masses depend strongly on the functional, and whose real carriers often hop as small polarons."}, "notes": ["A carrier's mass is the harmonic mean over directions.", "The distance to the next band is the least at one k-point, among the states within 0.1 eV of the edge.", "The masses are averaged over magnetic domains.", "The moments are held in their order, which a real crystal may have lost at 300 K. Another order, even of nearly the same energy, can halve or double a heavy mass.", "The remaining notes are on the crystal's structure and ground state.", "Without a U, the gap in r²SCAN+rVV10 of a compound with moments on an open d shell can be several times too narrow.", "r²SCAN+rVV10 can choose the wrong magnetic order, or give one to a crystal that really has none."], "values": {"electron_mass_mₑ": 0.7, "electron_masses_by_direction_mₑ": {"along b": 0.46, "along a": 0.87, "along c": 1.0}, "electron_density_of_states_mass_mₑ": 0.71, "effective_density_of_conduction_states_at_300_K_per_cm3": 1.5e+19, "distance_to_the_next_conduction_band_of_its_spin_eV": 0.06, "hole_mass_mₑ": 4.7, "hole_masses_by_direction_mₑ": {"along c": 2.9, "along a": 4.3, "along b": 17}, "hole_density_of_states_mass_mₑ": 4.3, "effective_density_of_valence_states_at_300_K_per_cm3": 2.2e+20, "distance_to_the_next_valence_band_of_its_spin_eV": 0.0}, "structure": {"cell": {"a": 8.631, "b": 4.132, "c": 17.022}, "sites": [["Ba", "4c", 0.2377, 0.25, 0.0423], ["Sr", "4c", 0.0787, 0.25, 0.782], ["Mn", "4c", 0.1274, 0.25, 0.3647], ["S", "4c", 0.0016, 0.25, 0.6025], ["S", "4c", 0.1826, 0.25, 0.228], ["S", "4c", 0.3791, 0.25, 0.4199]], "relaxed_in": "r²SCAN+rVV10", "starting_structure": "a calculated one from the Open Quantum Materials Database"}, "ground_state": {"method": "r²SCAN+rVV10", "program": "dft", "energy_above_hull_meV_per_atom": 12, "magnetic_order": "antiferromagnetic"}, "notes_on_the_results": {"notes": ["The magnetic cell is twice as large as the crystal's primitive cell. That folds the bands, so the next band can be the same one, brought from another wavevector."]}, "run_times": {"this_property": ["r²SCAN+rVV10 single point with band energies, 9 runs (48 atoms, 48 k-points, spin-polarised): from 93 s (bands at 20 k-points) to 6.2 min (bands at 160 k-points) on 16 vCPUs (AMD EPYC), summing to 40 min.", "BoltzTraP2, band interpolation and Boltzmann transport (48 atoms, 24 bands, 516 irreducible k-points): 9 s on 4 vCPUs (AMD EPYC).", "Together these used 11 vCPU-hours."]}}